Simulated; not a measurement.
{"formula": "C17H16BrNO3S", "space_group": "P-1", "property": "electric field gradients and quadrupole couplings", "method": {"name": "r²SCAN+rVV10", "program": "dft", "known_error": "In our tests on 74 crystals, 83 quadrupole couplings of various elements lay typically 10% from the measured ones, and within 25% four times in five, though small ones can be far off."}, "notes": ["The gradients are for atoms at rest. Vzz is the tensor's principal value of largest size. A coupling is the size of eQVzz/h, for the isotope's tabulated quadrupole moment Q (Stone, IAEA, INDC(NDS)-0833, 2021). A site's number counts its element's sites in the structure's order.", "Our tests had no ²H, and no ¹⁴N in a molecule. Where water or a CH₃, NH₃ or NH₄ group turns, a measured coupling is an average, and can be far smaller.", "The remaining notes are on the crystal's structure and ground state.", "In a crystal of molecules, the gap in r²SCAN+rVV10 was typically 35 to 45% narrower than by G₀W₀ in our tests."], "caution": "Some of these results are doubtful; see the notes after them.", "structure": {"cell": {"a": 8.066, "b": 8.732, "c": 12.279, "alpha": 96.3, "beta": 90.48, "gamma": 116.67}, "sites": [["C", "2i", 0.0281, 0.3161, 0.1535], ["C", "2i", 0.0326, 0.4777, 0.1752], ["C", "2i", 0.0632, 0.961, 0.2761], ["C", "2i", 0.1214, 0.2097, 0.4018], ["C", "2i", 0.1353, 0.2846, 0.0739], ["C", "2i", 0.142, 0.3699, 0.4491], ["C", "2i", 0.1476, 0.6095, 0.1173], ["C", "2i", 0.169, 0.9576, 0.3812], ["C", "2i", 0.2055, 0.1233, 0.451], ["C", "2i", 0.2508, 0.4188, 0.0179], ["C", "2i", 0.248, 0.4425, 0.5486], ["C", "2i", 0.26, 0.5834, 0.0393], ["C", "2i", 0.3091, 0.194, 0.5499], ["C", "2i", 0.3284, 0.3538, 0.5976], ["C", "2i", 0.346, 0.9553, 0.3378], ["C", "2i", 0.3706, 0.0453, 0.2357], ["C", "2i", 0.387, 0.7294, 0.9804], ["H", "2i", 0.0564, 0.502, 0.7653], ["H", "2i", 0.0661, 0.1541, 0.7504], ["H", "2i", 0.0785, 0.4382, 0.4108], ["H", "2i", 0.0872, 0.8452, 0.4226], ["H", "2i", 0.129, 0.1576, 0.0567], ["H", "2i", 0.1471, 0.734, 0.1309], ["H", "2i", 0.2668, 0.5673, 0.5873], ["H", "2i", 0.3326, 0.3943, 0.955], ["H", "2i", 0.3369, 0.8265, 0.9793], ["H", "2i", 0.3247, 0.8227, 0.3163], ["H", "2i", 0.3726, 0.127, 0.5898], ["H", "2i", 0.3997, 0.6838, 0.8961], ["H", "2i", 0.4389, 0.1859, 0.2559], ["H", "2i", 0.4456, 0.0083, 0.1734], ["H", "2i", 0.4649, 0.0238, 0.3972], ["H", "2i", 0.5266, 0.794, 0.0216], ["O", "2i", 0.1838, 0.9874, 0.1901], ["O", "2i", 0.2151, 0.0073, 0.8486], ["O", "2i", 0.2179, 0.7869, 0.7019], ["N", "2i", 0.0212, 0.1081, 0.3049], ["S", "2i", 0.1171, 0.8517, 0.7738], ["Br", "2i", 0.471, 0.4504, 0.7337]], "relaxed_in": "r²SCAN+rVV10", "starting_structure": "a measured one from the Crystallography Open Database"}, "values": {"sites": {"C1": {"Vzz_1e21_V_per_m2": -2.12, "asymmetry": 0.27}, "C2": {"Vzz_1e21_V_per_m2": 3.05, "asymmetry": 0.24}, "C3": {"Vzz_1e21_V_per_m2": -3.79, "asymmetry": 0.6}, "C4": {"Vzz_1e21_V_per_m2": -3.03, "asymmetry": 0.02}, "C5": {"Vzz_1e21_V_per_m2": 3.26, "asymmetry": 0.25}, "C6": {"Vzz_1e21_V_per_m2": 1.99, "asymmetry": 0.26}, "C7": {"Vzz_1e21_V_per_m2": 2.93, "asymmetry": 0.1}, "C8": {"Vzz_1e21_V_per_m2": -0.97, "asymmetry": 0.8}, "C9": {"Vzz_1e21_V_per_m2": 2.08, "asymmetry": 0.43}, "C10": {"Vzz_1e21_V_per_m2": 2.78, "asymmetry": 0.07}, "C11": {"Vzz_1e21_V_per_m2": 2.53, "asymmetry": 0.21}, "C12": {"Vzz_1e21_V_per_m2": 3.58, "asymmetry": 0.2}, "C13": {"Vzz_1e21_V_per_m2": 2.34, "asymmetry": 0.18}, "C14": {"Vzz_1e21_V_per_m2": -3.13, "asymmetry": 0.89}, "C15": {"Vzz_1e21_V_per_m2": 1.0, "asymmetry": 0.6}, "C16": {"Vzz_1e21_V_per_m2": 4.3, "asymmetry": 0.18}, "C17": {"Vzz_1e21_V_per_m2": 0.81, "asymmetry": 0.11}, "H1": {"Vzz_1e21_V_per_m2": 2.86, "asymmetry": 0.05, "isotope": "2H", "quadrupole_coupling_size_MHz": 0.197, "highest_NQR_line_MHz": 0.151}, "H2": {"Vzz_1e21_V_per_m2": 2.67, "asymmetry": 0.05, "isotope": "2H", "quadrupole_coupling_size_MHz": 0.184, "highest_NQR_line_MHz": 0.141}, "H3": {"Vzz_1e21_V_per_m2": 2.91, "asymmetry": 0.08, "isotope": "2H", "quadrupole_coupling_size_MHz": 0.201, "highest_NQR_line_MHz": 0.155}, "H4": {"Vzz_1e21_V_per_m2": 2.72, "asymmetry": 0.01, "isotope": "2H", "quadrupole_coupling_size_MHz": 0.188, "highest_NQR_line_MHz": 0.141}, "H5": {"Vzz_1e21_V_per_m2": 2.8, "asymmetry": 0.07, "isotope": "2H", "quadrupole_coupling_size_MHz": 0.193, "highest_NQR_line_MHz": 0.148}, "H6": {"Vzz_1e21_V_per_m2": 2.72, "asymmetry": 0.07, "isotope": "2H", "quadrupole_coupling_size_MHz": 0.188, "highest_NQR_line_MHz": 0.144}, "H7": {"Vzz_1e21_V_per_m2": 2.8, "asymmetry": 0.07, "isotope": "2H", "quadrupole_coupling_size_MHz": 0.194, "highest_NQR_line_MHz": 0.149}, "H8": {"Vzz_1e21_V_per_m2": 2.85, "asymmetry": 0.06, "isotope": "2H", "quadrupole_coupling_size_MHz": 0.197, "highest_NQR_line_MHz": 0.151}, "H9": {"Vzz_1e21_V_per_m2": 2.77, "asymmetry": 0.04, "isotope": "2H", "quadrupole_coupling_size_MHz": 0.191, "highest_NQR_line_MHz": 0.145}, "H10": {"Vzz_1e21_V_per_m2": 2.72, "asymmetry": 0.01, "isotope": "2H", "quadrupole_coupling_size_MHz": 0.188, "highest_NQR_line_MHz": 0.141}, "H11": {"Vzz_1e21_V_per_m2": 2.88, "asymmetry": 0.07, "isotope": "2H", "quadrupole_coupling_size_MHz": 0.199, "highest_NQR_line_MHz": 0.153}, "H12": {"Vzz_1e21_V_per_m2": 2.8, "asymmetry": 0.04, "isotope": "2H", "quadrupole_coupling_size_MHz": 0.193, "highest_NQR_line_MHz": 0.147}, "H13": {"Vzz_1e21_V_per_m2": 2.64, "asymmetry": 0.05, "isotope": "2H", "quadrupole_coupling_size_MHz": 0.183, "highest_NQR_line_MHz": 0.139}, "H14": {"Vzz_1e21_V_per_m2": 2.74, "asymmetry": 0.06, "isotope": "2H", "quadrupole_coupling_size_MHz": 0.189, "highest_NQR_line_MHz": 0.145}, "H15": {"Vzz_1e21_V_per_m2": 2.81, "asymmetry": 0.02, "isotope": "2H", "quadrupole_coupling_size_MHz": 0.194, "highest_NQR_line_MHz": 0.146}, "H16": {"Vzz_1e21_V_per_m2": 2.71, "asymmetry": 0.02, "isotope": "2H", "quadrupole_coupling_size_MHz": 0.187, "highest_NQR_line_MHz": 0.142}, "O1": {"Vzz_1e21_V_per_m2": 17.9, "asymmetry": 0.98, "isotope": "17O", "quadrupole_coupling_size_MHz": 11.1, "highest_NQR_line_MHz": 2.94}, "O2": {"Vzz_1e21_V_per_m2": 11.6, "asymmetry": 0.17, "isotope": "17O", "quadrupole_coupling_size_MHz": 7.2, "highest_NQR_line_MHz": 2.15}, "O3": {"Vzz_1e21_V_per_m2": 11.5, "asymmetry": 0.21, "isotope": "17O", "quadrupole_coupling_size_MHz": 7.09, "highest_NQR_line_MHz": 2.11}, "N": {"Vzz_1e21_V_per_m2": -10.7, "asymmetry": 0.14, "isotope": "14N", "quadrupole_coupling_size_MHz": 5.27, "highest_NQR_line_MHz": 4.14}, "S": {"Vzz_1e21_V_per_m2": 5.98, "asymmetry": 0.17, "isotope": "33S", "quadrupole_coupling_size_MHz": 10.0, "highest_NQR_line_MHz": 5.04}, "Br": {"Vzz_1e21_V_per_m2": 74.2, "asymmetry": 0.07, "Vzz_axis": "towards a neighbouring C", "isotope": "79Br", "quadrupole_coupling_size_MHz": 554, "highest_NQR_line_MHz": 277}}}, "ground_state": {"method": "r²SCAN+rVV10", "program": "dft", "energy_above_hull_meV_per_atom": 241, "magnetic_order": "none"}, "notes_on_the_results": {"notes": ["By Löwdin's projections, Br's p orbital along the axis of Vzz holds 1.20 electrons, and the two across it 1.94 each on average. These counts move charge from anions to cations, so they compare only between sites with like neighbours, and to about 0.03 electron. In our tests such counts followed large changes of a gradient, but not always those of about 10%.", "Where the asymmetry is near 1, Vzz's sign and axis say little.", "The remaining notes are on the crystal's structure and ground state.", "Its volume ends 5% smaller than in the measured structure from which it began. The calculation leaves out thermal and zero-point expansion."]}, "run_times": {"this_property": ["r²SCAN+rVV10 single point with electric field gradients (78 atoms, 75 k-points): 89 s on 16 vCPUs (Intel Xeon).", "r²SCAN+rVV10 single point (78 atoms, 75 k-points): 59 s on 16 vCPUs (AMD EPYC).", "Together these used 39 vCPU-minutes."]}}